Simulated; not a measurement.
{"formula": "C19H16ClRh", "space_group": "C2", "property": "band gap", "method": {"name": "HSE06, without phonons or spin–orbit coupling, but for the values that name the coupling", "program": "dft", "known_error": ""}, "notes": ["If this gap lies between the filled and the empty d levels of Rh, excitations within that shell can absorb light far below it.", "HSE06's band edges were sought on its k-mesh, at points where the ground state's bands lie at or near their edges, and where its own levels pointed to a narrower gap. So a place that symmetry doesn't fix is usually taken from those bands, and is only rough.", "Coordinates of k are in the reciprocal axes of the conventional cell."], "structure": {"cell": {"a": 16.885, "b": 7.909, "c": 11.522, "beta": 105.76}, "sites": [["Rh", "4c", 0.0865, 0.0006, 0.0691], ["C", "4c", 0.0274, 0.4765, 0.7748], ["C", "4c", 0.0331, 0.3896, 0.6726], ["C", "4c", 0.069, 0.4186, 0.8889], ["C", "4c", 0.0818, 0.2451, 0.6848], ["C", "4c", 0.1077, 0.7967, 0.4844], ["C", "4c", 0.1145, 0.9241, 0.4048], ["C", "4c", 0.1164, 0.2705, 0.903], ["C", "4c", 0.1215, 0.1809, 0.2074], ["C", "4c", 0.1228, 0.1864, 0.7987], ["C", "4c", 0.1496, 0.6444, 0.4864], ["C", "4c", 0.1555, 0.2018, 0.0228], ["C", "4c", 0.164, 0.9022, 0.3258], ["C", "4c", 0.1679, 0.2991, 0.1429], ["C", "4c", 0.1707, 0.0344, 0.2401], ["C", "4c", 0.1985, 0.6208, 0.4081], ["C", "4c", 0.2041, 0.0529, 0.0539], ["C", "4c", 0.2058, 0.7486, 0.329], ["C", "4c", 0.2459, 0.0635, 0.1899], ["C", "4c", 0.2419, 0.7554, 0.793], ["H", "4c", 0.0103, 0.5891, 0.2345], ["H", "4c", -0.001, 0.4351, 0.5846], ["H", "4c", 0.0635, 0.4884, 0.9672], ["H", "4c", 0.0706, 0.8163, 0.5468], ["H", "4c", 0.0719, 0.2214, 0.2438], ["H", "4c", 0.0815, 0.0421, 0.4032], ["H", "4c", 0.0881, 0.1778, 0.6056], ["H", "4c", 0.1449, 0.5456, 0.5495], ["H", "4c", 0.1497, 0.4315, 0.137], ["H", "4c", 0.1592, 0.0721, 0.8073], ["H", "4c", 0.1976, 0.8032, 0.8389], ["H", "4c", 0.2011, 0.4822, 0.7756], ["H", "4c", 0.2314, 0.5027, 0.4097], ["H", "4c", 0.226, 0.9722, 0.9933], ["H", "4c", 0.2241, 0.793, 0.6982], ["H", "4c", 0.2435, 0.7294, 0.2676], ["Cl", "4c", 0.0277, 0.8731, 0.8774]], "relaxed_in": "r²SCAN+rVV10", "starting_structure": "a measured one from the Crystallography Open Database"}, "values": {"band_gap_eV": 3.06, "gap_type": "indirect, but nearly direct", "valence_top_at": "zone-boundary point k = (1, 0, 0)", "conduction_bottom_at": "near k = (0.68, 0, −0.29)", "least_direct_gap_eV": 3.08, "least_direct_gap_at": "zone-boundary point k = (1, 0, −0.5)", "band_gap_with_spin_orbit_eV": 3.04}, "ground_state": {"method": "r²SCAN+rVV10", "program": "dft", "energy_above_hull_meV_per_atom": 174, "band_gap_eV": 2.12, "magnetic_order": "none"}, "notes_on_the_results": {"notes": ["At their nearest, the two edges' k-points lie 0.23 Å⁻¹ apart.", "The gap with spin–orbit coupling is HSE06's, less the 0.02 eV that the coupling takes from the gap in r²SCAN on this structure."]}, "run_times": {"this_property": ["HSE06 single point with band energies (74 atoms, 15 k-points, bands at 7 k-points): 85 s on 32 vCPUs (Intel Xeon).", "r²SCAN single point, 2 runs (74 atoms): 11 s (15 k-points) and 22 s (72 k-points) on 16 vCPUs (AMD EPYC).", "r²SCAN single point with band energies, 3 runs (74 atoms, 15 k-points): from 27 s (bands at 38 k-points) to 61 s (bands at 51 k-points) on 16 vCPUs, summing to 2.0 min.", "r²SCAN+SOC single point with band energies (74 atoms, 15 k-points, with a search for the band edges over many further k-points): 2.0 min on 16 vCPUs (AMD EPYC).", "Together these used 2.0 vCPU-hours.", "Of these, the runs added for a study of the band edges with spin–orbit coupling (methods run: r²SCAN, r²SCAN+SOC) used 73 vCPU-minutes.", "A calculation may also rest on runs that weren't added for it."]}}